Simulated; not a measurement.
{"formula": "La3Y4S8", "space_group": "C2/m", "property": "surface energy and work function", "of": {"face": "(2 0 -1)", "terminations": ["La2YS4, with LaY3S4 at 2.85 Å beneath it as cut", "LaY3S4, with La2YS4 at 2.85 Å beneath it as cut"]}, "method": {"name": "r²SCAN on a slab", "program": "dft", "known_error": "In our r²SCAN tests, work functions were 0.2 eV too low on average and up to 0.7 (37 faces of 16 crystals), and five elements' mean surface energies within 21% of measurement; compounds' are untested."}, "notes": ["The surface stress is rough: in our test on one face of a metal, it went from 0.8 to 1.9 N/m with the mesh and the thickness.", "The cut breaks 6.2 Y–S (2.77 to 2.85 Å) and 4.6 La–S (2.85 to 2.93 Å) bonds per nm², for the two new faces together.", "The slab's two sides differ, so its energy and stress are their means, and any pair of numbers is in the order of the terminations.", "The slab is bare and stoichiometric. A learned potential (PET-OMat) chose its cut and starting positions, from which r²SCAN relaxed it, with its middle held. A reconstruction may have been missed, and no other thickness was tried."], "structure": {"cell": {"a": 11.382, "b": 11.391, "c": 7.998, "beta": 134.56}, "sites": [["La", "2a", 0, 0, 0], ["La", "4e", 0.25, 0.25, 0], ["Y", "2b", 0, 0.5, 0], ["Y", "2d", 0, 0.5, 0.5], ["Y", "4f", 0.25, 0.25, 0.5], ["S", "4g", 0, 0.2568, 0], ["S", "4h", 0, 0.2569, 0.5], ["S", "4i", 0.2618, 0, 0.5125], ["S", "4i", 0.2652, 0, 0.0164]], "relaxed_in": "r²SCAN", "starting_structure": "a calculated one from the Alexandria database", "slab": {"atoms": 30, "thickness_A": 11.4, "surface_cell": {"a": 8.06, "b": 8.06, "gamma": 90.0}}}, "values": {"mean_surface_energy_J_per_m2": 0.63, "work_function_eV": [2.1, 2.21], "mean_tensile_surface_stress_averaged_over_directions_N_per_m": 1.0, "outer_atoms_move_out_from_slab_middle_A": [{"S": {"least": -0.04, "greatest": 0.08}, "La": -0.07, "Y": -0.17}, {"S": 0.15, "La": -0.13, "Y": -0.2}]}, "ground_state": {"method": "r²SCAN", "program": "dft", "energy_above_hull_meV_per_atom": 41, "magnetic_order": "none"}, "run_times": {"this_property": ["The learned potential PET-OMat, first guess at the structure, which DFT may not use (15 atoms): 7 s on 4 vCPUs (Intel Xeon).", "The learned potential PET-OMat, screening and relaxations of candidate slabs, 3 runs (at most 112 atoms): from 31 s (1 face) to 3.6 min (12 faces) on 16 vCPUs, summing to 5.4 min.", "r²SCAN relaxation in a fixed cell, 4 runs (cell with vacuum): from 71 s (30 atoms, 25 k-points, 5 steps) to 5.3 min (60 atoms, 15 k-points, 4 steps) on 16 vCPUs (Intel Xeon), summing to 10 min.", "r²SCAN single point, 8 runs: from 30 s (15 atoms, 490 k-points) to 4.1 min (60 atoms, 28 k-points, cell with vacuum) on 16 vCPUs, summing to 14 min.", "Together these used 8.0 vCPU-hours.", "These runs were for 4 cuts of its faces together."]}}